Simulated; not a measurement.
{"formula": "Zr5AlSb3", "space_group": "P6_3/mcm", "property": "orbital make-up of the electronic states", "method": {"name": "r²SCAN, with Löwdin's projections of the states", "program": "our DFT code", "known_error": "In our tests on 61 crystals, our DFT code and VASP agreed within 0.05 eV on a centre and 1 point on a share nine times in ten, but another choice of orbitals often changes a share by 10 to 60% of itself, and typically moves a centre by 0.1 eV, or by 0.3 for an early metal's d and 0.7 for a metal's p."}, "notes": ["Our DFT code projects the states on free atoms' orbitals, made orthogonal by Löwdin's method, and our own script averages over energy, so counts and shares are approximate.", "A shell's centre is the mean energy of the middle 80% of its filled states, over all its element's atoms, and its marks are the means around their 10% and 90% points. Its count includes its share of the bonds, so a formally empty shell has one too.", "Energies are from the Fermi level, and states are counted down to −17 eV. A shell may have gaps between its marks, so its centre is a mean and needn't be a level. Weight in a distant band can pull a mark far out, and the centre too.", "Densities of states are of both spins, and are converged to about 5%, except beside narrow peaks and in dips. Those at the Fermi level are averaged over about 0.1 eV, so beside a steep edge they take in its tail.", "The rest of the states lies in shells that aren't named, such as most elements' outer s, or in no orbital, as between the atoms. Most metals' empty p shells aren't projected on, so their neighbours' counts and shares take in part of that weight.", "These states are calculated without spin–orbit coupling, which would split Sb 5p."], "values": {"filled_shells": {"Zr 4d": {"electrons_per_atom": 3.3, "centre_eV": -2.16, "lower_mark_eV": -5.8, "upper_mark_eV": -0.5}, "Al 3p": {"electrons_per_atom": 2.2, "centre_eV": -2.78, "lower_mark_eV": -6.8, "upper_mark_eV": -0.7}, "Sb 5s": {"electrons_per_atom": 1.5, "centre_eV": -10.41, "lower_mark_eV": -11.2, "upper_mark_eV": -8.0}, "Sb 5p": {"electrons_per_atom": 3.5, "centre_eV": -3.83, "lower_mark_eV": -5.5, "upper_mark_eV": -2.2}}, "states_at_the_fermi_level_per_eV_per_atom": 0.46, "mean_states_per_eV_per_atom_in_ranges_from_the_fermi_level": {"−1.5 to 0 eV": 0.67, "−0.3 to 0 eV": 0.45, "0 to 0.3 eV": 0.44, "0 to 1.5 eV": 0.62}, "shares_at_the_fermi_level_percent": {"Zr 4d": 81, "Sb 5p": 7, "Al 3p": 4, "Sb 5s": 1, "the rest": 7}, "states_at_the_fermi_level_per_eV_per_atom_of_its_element": {"Zr 4d": 0.68, "Al 3p": 0.15, "Sb 5s": 0.011, "Sb 5p": 0.096}}, "structure": {"cell": {"a": 8.691, "c": 5.842}, "sites": [["Zr", "4d", "1/3", "2/3", 0], ["Zr", "6g", 0.2702, 0, 0.25], ["Al", "2b", 0, 0, 0], ["Sb", "6g", 0.6124, 0, 0.25]], "relaxed_in": "r²SCAN", "starting_structure": "a calculated one from the Materials Project"}, "ground_state": {"method": "r²SCAN", "program": "our DFT code", "energy_above_hull_meV_per_atom": 0, "magnetic_order": "none"}, "notes_on_the_results": {"notes": ["Within 1.5 eV of the Fermi level the density of states, per eV and atom and averaged over about 0.1 eV, is highest (1.07) at −1.30 eV. It stays above half of that from −1.88 to −0.63 eV. Within 1.5 eV of the Fermi level it is lowest (0.34) at +0.45 eV."]}, "run_times": {"this_property": ["Our DFT code, r²SCAN single point with density of states (18 atoms, 150 k-points, 891-point k-mesh for the density of states): 26 s on 16 vCPUs (AMD EPYC)."]}}